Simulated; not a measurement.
{"formula": "ScAg2", "space_group": "I4/mmm", "property": "relaxed structure and ground state", "method": {"name": "r²SCAN", "program": "ABINIT 10.8.3", "in_general": "The crystal is relaxed with density functional theory in ABINIT, a plane-wave PAW code, using r²SCAN, a meta-GGA functional, with spin. DFT starts from a learned potential's guess (PET-MAD or PET-OMat) where that lies near the starting structure, and from the starting structure too where the guess goes far. A few collinear magnetic orders are tried wherever a moment survives, and the relaxation keeps the starting symmetry unless such an order lowers it. All this is at 0 K, for perfectly ordered crystals, without zero-point energy, spin–orbit coupling, a Hubbard U or long-range dispersion forces. ABINIT's PAW files are the JTH set, which was made with PBE."}, "structure": {"cell": {"a": 3.532, "c": 8.925}, "sites": [["Sc", "2a", 0, 0, 0], ["Ag", "4e", 0, 0, 0.3332]], "relaxed_in": "r²SCAN", "starting_structure": "a calculated one from the Materials Project", "before_relaxation": {"space_group": "I4/mmm", "cell": {"a": 3.538, "c": 8.926}, "sites": [["Sc", "2a", 0, 0, 0], ["Ag", "4e", 0, 0, 0.3334]]}}, "values": {"volume_Å3_per_atom": 18.56, "density_g_per_cm3": 7.78, "formation_energy_eV_per_atom": -0.298, "band_gap_eV": 0.0, "magnetic_order": "none"}, "notes_on_the_results": {"notes": ["Relaxed ScAg₂: space group I4/mmm, 3 atoms in the primitive cell, 18.56 Å³ per atom, 7.78 g/cm³", "Neighbours: Sc has 10 Ag (8 at 2.91 and 2 at 2.97 Å) and 4 Sc at 3.53 Å. Ag has 5 Ag (4 at 2.91 and 1 at 2.98 Å) and 5 Sc (4 at 2.91 and 1 at 2.97 Å).", "Formation energy: −0.298 eV per atom, from hcp Sc (space group P6_3/mmc, ferromagnetic in r²SCAN, unlike the real metal; the moments lower it by about 40 meV per atom) and fcc Ag (space group Fm-3m).", "Magnetism: no moments. No lower state came from starting with parallel spins.", "Band gap (r²SCAN): none, so it is a metal. The density of states at the Fermi level, averaged over about 0.1 eV, is 0.37 per eV per atom."]}, "run_times": {"this_calculation": ["ABINIT, r²SCAN single point, 3 runs (3 atoms, light settings): from 32 s (400 k-points) to 64 s (400 k-points, spin-polarised) on 16 vCPUs (AMD EPYC), summing to 2.5 min.", "The learned potential PET-OMat, finite-difference Hessian to precondition DFT's relaxation, 2 runs (3 atoms): 8 to 9 s each on 4 vCPUs (AMD EPYC).", "ABINIT, r²SCAN relaxation, 2 runs (3 atoms, 2 steps): 1.9 min (400 k-points) and 2.5 min (1,944 k-points) on 16 vCPUs.", "ABINIT, r²SCAN single point with band energies (3 atoms, 864 k-points, bands at 184 k-points): 84 s on 16 vCPUs (AMD EPYC).", "Together these used 2.2 vCPU-hours."]}}